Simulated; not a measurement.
{"formula": "Yb2Si5N8", "space_group": "Cc", "property": "refractive index and optical absorption", "method": {"name": "r²SCAN with spin–orbit coupling, by independent particles, with the shift that would give HSE06's gap without the coupling, and without excitons, local fields or phonons", "program": "dft"}, "notes": ["Optical spectrum by independent particles, in the DFT code with r²SCAN and spin–orbit coupling, on the structure that r²SCAN relaxed, without excitons, local fields or phonons. Each transition is smeared by 0.1 eV, which limits how well an onset is placed.", "The remaining notes are on the crystal's structure and ground state.", "r²SCAN binds trivalent Yb too weakly, by about 0.6 eV for each Yb atom beyond its usual error, and divalent YbCl₂ by 0.4, in our tests against measurement.", "r²SCAN puts ytterbium's filled 4f states too high, so the real gap may be much wider than r²SCAN's.", "The ground state's two gaps alone don't show whether spin–orbit coupling has inverted the bands.", "With spin–orbit coupling a gap in r²SCAN is usually too narrow, unless the bands are inverted, so it needn't be nearer the real one than the gap without."], "caution": "Some of these results are doubtful; see the notes after them.", "structure": {"cell": {"a": 14.369, "b": 5.596, "c": 9.671, "beta": 112.22}, "sites": [["Yb", "4a", 0, 0.2354, 0], ["Yb", "4a", 0.109, 0.2462, 0.6986], ["Si", "4a", 0.0564, 0.1973, 0.3513], ["Si", "4a", 0.2535, 0.0035, 0.0607], ["Si", "4a", 0.2543, 0.2902, 0.3145], ["Si", "4a", 0.3543, 0.4985, 0.1239], ["Si", "4a", 0.3611, 0.2081, 0.8664], ["N", "4a", 0.128, 0.0113, 0.4944], ["N", "4a", 0.1295, 0.3438, 0.2693], ["N", "4a", 0.2929, 0.0156, 0.4119], ["N", "4a", 0.2943, 0.2588, 0.1669], ["N", "4a", 0.3028, 0.2469, 0.6736], ["N", "4a", 0.333, 0.4873, 0.9327], ["N", "4a", 0.4798, 0.4966, 0.7166], ["N", "4a", 0.4857, 0.1391, 0.9296]], "relaxed_in": "r²SCAN", "starting_structure": "a guess, made by putting other elements into another crystal's structure, and relaxing or resizing it with learned potentials"}, "values": {"refractive_index_at_589_nm": null, "onset_of_direct_absorption_at_1_per_μm_eV": null}, "ground_state": {"method": "r²SCAN", "program": "dft", "energy_above_hull_meV_per_atom": 1, "magnetic_order": "none"}, "notes_on_the_results": {"notes": ["Since the unshifted direct gap with the coupling is so narrow, none of the figures in these notes is given as a value.", "Every transition is moved up by 1.80 eV, which without the coupling would make the least direct gap 2.17 eV, as in HSE06. The coupling narrows r²SCAN's least direct gap by 0.27 eV, to 0.09 eV, which the shift makes 1.89 eV. It narrows r²SCAN's band gap by 0.26 eV, and the same change turns the 2.16 eV in HSE06 into 1.89 eV.", "Averaged over polarisations, absorption reaches 1 per μm (10⁴ cm⁻¹) at 1.89 eV, which is at the band gap of 1.89 eV, and 10 per μm at 2.25 eV. At 589 nm (2.10 eV) it is 5.3 per μm.", "The polarisations' onsets lie close together: their spread, from where one reaches 1 per μm to where all do, is 0.02 eV.", "Up to 9 eV, the mean ε₂, smoothed by 0.1 eV, has a peak of 3.3 at 2.4 eV.", "With the ions held, the mean permittivity is 5.05 in the static limit, for a long-wave index of 2.25 and a birefringence of 0.069. At 589 nm the mean refractive index is 2.65 (2.54 at 48° from a, 2.67 along b and 2.74 at 25° from c), with a birefringence of 0.203. That photon's energy lies above the direct gap, so the index there is the real part of a complex one, and can change fast with the wavelength. The mean index doesn't rise from 656 nm to 486, where it is 2.61 and 2.32, so it has no Abbe number.", "Sunlight (AM1.5G) offers 17.1 mA/cm² above the band gap of 1.89 eV, of which a film 500 nm thick on a mirror, with no reflection at its front, absorbs 16.8. With only the radiative loss of a perfect absorber with that gap, the film's efficiency would be 24.7%.", "Without the coupling, by the same functional and shift, absorption would reach 1 per μm at 2.29 eV, which is 0.13 eV above its band gap of 2.16 eV; the spread between polarisations would be 0.14 eV; the index at 589 nm would be 2.30; the film's efficiency would be 16.1%.", "The shift exceeds the unshifted direct gap with the coupling, so the strength of the absorption near the edge is uncertain. The coupling could be strong enough here to have inverted the bands, which this crystal's symmetry wouldn't show. If it has, this isn't an ordinary insulator's spectrum. With the coupling the unshifted direct gap is under 0.15 eV. In this sum one k-point at so narrow a gap stands for its whole cell of the mesh, or is missed, so the absorption near the edge and the permittivity can be out several times over. r²SCAN misplaces the f levels of Yb, so the transitions from or to them are unreliable.", "The remaining notes are on the crystal's structure and ground state.", "Learned potentials relaxed some other structures of this formula and put them higher, and DFT didn't calculate them, so one may still be lower."], "on_the_method": {"known_error": "Our tests don't cover a spectrum that fails its checks."}}, "run_times": {"this_property": ["r²SCAN single point (30 atoms, 30 k-points): 28 s on 4 vCPUs (Intel Xeon).", "HSE06 single point with band energies (30 atoms, 50 k-points, bands at 4 k-points): 10 min on 16 vCPUs (Intel Xeon).", "r²SCAN+SOC single point with band energies (30 atoms, 50 k-points, with a search for the band edges over many further k-points): 56 s on 16 vCPUs (Intel Xeon).", "r²SCAN+SOC ground state and band symmetries (30 atoms, 144 k-points): 9.6 min on 16 vCPUs (Intel Xeon).", "r²SCAN+SOC single point with independent-particle optics (30 atoms, 72 k-points, 576-point k-mesh for the optics, 204 empty bands): 27 min on 32 vCPUs (AMD EPYC).", "r²SCAN single point with independent-particle optics, 2 runs (30 atoms, 210 bands): 73 s (108 k-points, k·p interpolation between the k-points) and 2.4 min (72 k-points, 576-point k-mesh for the optics) on 16 vCPUs (Intel Xeon).", "Together these used 21 vCPU-hours."]}}